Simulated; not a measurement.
{"formula": "ScZrSi", "space_group": "P-62m", "property": "electric field gradients and quadrupole couplings", "method": {"name": "r²SCAN", "program": "dft", "known_error": "In our tests on 74 crystals, none a known magnet or with a U, 83 quadrupole couplings lay typically 10% from the measured ones, but small ones can be far off, and in four salts with nearly degenerate d orbitals Fe's Mössbauer splittings were mostly 1.6 to 3 times too large."}, "notes": ["The gradients are for atoms at rest. Vzz is the tensor's principal value of largest size. A coupling is the size of eQVzz/h, for the isotope's tabulated quadrupole moment Q (Stone, IAEA, INDC(NDS)-0833, 2021). A site's number counts its element's sites in the structure's order."], "caution": "Some of these results are doubtful; see the notes after them.", "structure": {"cell": {"a": 7.342, "c": 3.796}, "sites": [["Sc", "3f", 0.2594, 0, 0], ["Zr", "3g", 0.5945, 0, 0.5], ["Si", "1b", 0, 0, 0.5], ["Si", "2c", "1/3", "2/3", 0]], "relaxed_in": "r²SCAN", "starting_structure": "a calculated one from the Alexandria database"}, "values": {"sites": {"Sc": {"Vzz_1e21_V_per_m2": -1.16, "asymmetry": 0.19, "Vzz_axis": "at right angles to c", "isotope": "45Sc", "quadrupole_coupling_size_MHz": 6.16, "highest_NQR_line_MHz": 1.31}, "Zr": {"Vzz_1e21_V_per_m2": 1.28, "asymmetry": 0.66, "isotope": "91Zr", "quadrupole_coupling_size_MHz": 5.43, "highest_NQR_line_MHz": 1.52}, "Si1": {"Vzz_1e21_V_per_m2": -2.01, "asymmetry": 0.03}, "Si2": {"Vzz_1e21_V_per_m2": 1.59, "asymmetry": 0.07}}}, "ground_state": {"method": "r²SCAN", "program": "dft", "energy_above_hull_meV_per_atom": 62, "magnetic_order": "antiferromagnetic"}, "notes_on_the_results": {"notes": ["At Zr, Si1 and Si2, a coarser mesh of k-points may change the gradient by up to a quarter, or by 0.04 × 10²¹ V/m² where it is small.", "The gradients are those of the magnetic state, whose order, uneven filling of the orbitals or slight distortion can give a site a gradient or an asymmetry that the structure's symmetry forbids. Where it makes a site's atoms differ, the largest is given. Vzz runs from −1.16 to −1.07 at Sc and from −1.12 to +1.28 at Zr. An NQR line leaves out the hyperfine field of that order, which would split it.", "The remaining notes are on the crystal's structure and ground state.", "DFT often gives a metal weak moments that the real one lacks, so this one's may not be real."]}, "run_times": {"this_property": ["r²SCAN single point with electric field gradients, 2 runs (18 atoms, spin-polarised): 64 s (300 k-points) and 96 s (560 k-points) on 16 vCPUs (AMD EPYC)."]}}